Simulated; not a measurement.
{"title": "CH₄(g) + H* → CH₃* + H₂(g), at a surface Si atom on H-covered 4H-SiC(11-20)", "sort": "exchange with a surface group", "process": "epitaxy on 4H-SiC from the vapour, or its doping, pretreatment or contamination", "equation": "CH₄(g) + H* → CH₃* + H₂(g)", "surface": "H-covered 4H-SiC(11-20): the unreconstructed a-plane. Each dangling bond bears H. The site is a surface Si atom. In the equation, * marks a group on the surface.", "molecules": ["methane"], "series": [{"series": "exchange with a surface group, as the face changes (reaction: CH₄(g) + H* → CH₃* + H₂(g); crystal: 4H-SiC; cover of the other sites: H)", "what_changes": "the face", "here": "(11-20), at a surface Si atom"}, {"series": "exchange with a surface group, as the reaction changes (crystal: 4H-SiC; face: (11-20); cover of the other sites: H; at a surface Si atom)", "what_changes": "the reaction", "here": "CH₄(g) + H* → CH₃* + H₂(g)"}], "method": {"slab": "The slab has 5 atomic layers, and was built at the bulk's r²SCAN+rVV10 lattice constants. Its lowest layer is held, as is the underside's ending of H. The top's reconstruction and cover were chosen, and weren't tested against others. For this record DFT relaxed all but the 32 held atoms of the slab's 112 (Si₄₀C₄₀H₃₂), in a periodic cell of 10.65 by 10.07 Å at 90° (1.07 nm²) that is 25 Å high. Any DFT that went into making the slab beforehand, as for its lattice constants, was done in our DFT code, another plane-wave PAW code.", "dft": "Plane-wave PAW DFT in VASP 6.6.1, with a cutoff of 500 eV, a 2×2 mesh of k-points shifted from Γ by 0.5 and 0.5 of a step, Gaussian smearing of 0.02 eV and a dipole correction. Each gas is one molecule in a box, at the same cutoff. The PAW datasets are VASP's C_GW_new, H_GW and Si, whose projectors are applied in real space on slabs. Structures were converged on r²SCAN+rVV10's own forces, to 0.03 eV/Å unless a doubt says otherwise, by our optimiser, in which a learned potential only chooses the next point. Each energy is then a single point from a fresh start, with its total moment held at a whole number. Where a closed shell on a slab had orbitals that polarise easily, or a narrow gap, a start with opposed moments was tried too, and a triplet if that won, if the gap was narrow or, in r²SCAN+rVV10, if one atom had filled and empty levels close together. A molecule with a small gap was tried at other total moments. Other methods began from r²SCAN+rVV10's moments, and on a slab kept an open shell's total. The lowest state is given, and that search can miss a lower one. The values in HSE06-D3(BJ), rev-vdW-DF2 and RPBE are such single points on r²SCAN+rVV10's structures, and not those methods' own minima or saddles. RPBE has no dispersion term, so can put a state that dispersion binds, as it does a large adsorbed molecule, far too high. Short launches in RPBE start each run, seed its spins, and print the charges of r²SCAN+rVV10's orbitals, which they then hold still. Their energies and forces, of which VASP can warn, aren't used.", "search": "Paths were searched with the potential PET-MAD (PET-MAD-S 1.6, learned from r²SCAN without spin), with D3(BJ) added. From 1 choice of reacting atoms it relaxed 99 poses with the bonds half made, tried to climb from 6 of them to saddles, and drove the bonds from 10 other starts, and found 16 paths, repeats included. 2 of the lowest paths were then tried in DFT. The record gives one that runs downhill from the gas if there is one, and otherwise the lowest, preferring those without side reactions. Each saddle has a negative curvature in DFT, and was followed down on both sides. A lower path, or another reaction altogether, may exist. Any barrier between the gas and the path's start wasn't searched for in DFT.", "clusters": "A value “on a cluster” is the slab's in HSE06-D3(BJ), plus the named method's less HSE06-D3(BJ)'s on C4H14Si, which is cut from each structure around the reacting atoms, with H on its 7 cut bonds. A gas is its own cluster. Those runs are PySCF's, all-electron and scalar-relativistic (X2C), with density fitting and no counterpoise correction. The functionals are in x2c-TZVPPall with added diffuse functions, and the VV10 and rVV10 terms are evaluated on densities that were converged without them. CCSD(T) is on restricted Hartree–Fock orbitals in x2c-TZVPPall, with a frozen core, and without the empty natural orbitals that MP2 and HSE06 hardly fill. MP2 adds those orbitals and the step to x2c-QZVPPall with diffuse functions, without extrapolating. Whatever the cluster leaves out, such as most of a molecule's binding by dispersion, stays the hybrid's. As a test of the cut, the change from r²SCAN+rVV10 to HSE06-D3(BJ) in the barrier differs by 0.05 eV between cluster and slab, or 2% of that value. In six other cases, ωB97M-V's values on a cluster lay a mean 0.07 eV (6%) from its values on the whole slab in our DFT code, mostly binding more, and 0.19 eV (25%) for one adsorption.", "zero_point_terms": "They are harmonic, from the vibrations of 12 atoms at and around the reacting bonds, with all the others held. Each is for r²SCAN+rVV10's own states, and needn't suit a method whose value is between others. DFT's are from central differences of 0.03 Å, which soften the turning of an X–H, so that a free H₂'s or HF's reads up to about 200i cm⁻¹. "}, "known_errors": ["This sort of step hasn't been checked against measurements. Where 17 of our saddles' energies from the gas were set against experiments, mostly for small molecules on silicon and metals, r²SCAN+rVV10 was off by 0.38 eV on average (70% of their mean size), and too low in 16. On the same structures the error was 0.30 eV (55%) in rev-vdW-DF2, 0.28 eV (51%) in RPBE. These checks, and any counts of repeated searches, are from calculations in our DFT code, another code. On our DFT code's structures for 81 cases, VASP's barriers and energies differed from that code's by a mean 0.016 eV in r²SCAN+rVV10 (1.4% of their mean size), by 0.009 eV or less in HSE06-D3(BJ) and RPBE (under 1%), and by 0.031 eV in rev-vdW-DF2 (3%). In the 38 quickest of 64 cases that were repeated whole, r²SCAN+rVV10's values differed by a median 0.013 eV (1%). But three of those searches ended with another path or site, and had values up to fourfold, or 1.5 eV, apart.", "In 94 random steps of this kind, a second search with two to four times the tries found a path more than 0.1 eV lower, or one with no barrier, in 6, where barriers averaged 1.0 eV. Six slower ones hadn't ended, and neither search can find a mechanism that wasn't among its routes.", "In our DFT code, a finer k-mesh moved barriers and reaction energies by under 0.01 eV on average (under 1%), and by 0.17 eV at most.", "Energies are electronic ones, extrapolated to no smearing, with no zero-point, thermal or entropy terms and no spin–orbit coupling. They hold for this slab and coverage, and the slab's size wasn't varied for this case."], "reacting_bonds": {"site_and_mechanism": "the two bonds swap partners", "bonds_to_form": ["C113–Si9", "H114–H111"], "bonds_to_break": ["C113–H114", "Si9–H111"]}, "outcome": "One saddle was found on the path.", "values": [{"quantity": "barrier", "definition": "The energy of the saddle less that of the path's start.", "eV": {"r²SCAN+rVV10": 3.48, "CCSD(T) on a cluster": 3.72, "HSE06-D3(BJ)": 3.5, "rev-vdW-DF2": 3.42, "RPBE": 3.71, "ωB97M-V on a cluster": 3.66}, "agreement": "The slab's 3 methods with dispersion span 0.08 eV, or 2% of r²SCAN+rVV10's value.", "zero_point_term_to_add_eV": {"r²SCAN+rVV10": -0.06}}, {"quantity": "saddle's energy from the gas", "definition": "The energy of the saddle less that of the reactants apart. It's negative where the saddle lies below the gas's level.", "eV": {"r²SCAN+rVV10": 3.36, "CCSD(T) on a cluster": 3.57, "HSE06-D3(BJ)": 3.34, "rev-vdW-DF2": 3.29, "RPBE": 3.78, "ωB97M-V on a cluster": 3.51}, "agreement": "The slab's 3 methods with dispersion agree on the sign, and span 0.07 eV, or 2% of r²SCAN+rVV10's value. RPBE, without dispersion, has the same sign as r²SCAN+rVV10.", "zero_point_term_to_add_eV": {"r²SCAN+rVV10": -0.05}}, {"quantity": "reverse barrier", "definition": "The energy of the saddle less that of the path's end.", "eV": {"r²SCAN+rVV10": 3.1, "CCSD(T) on a cluster": 3.35, "HSE06-D3(BJ)": 3.1, "rev-vdW-DF2": 3.07, "RPBE": 3.12, "ωB97M-V on a cluster": 3.29}, "agreement": "The slab's 3 methods with dispersion span 0.03 eV, or 1% of r²SCAN+rVV10's value.", "zero_point_term_to_add_eV": {"r²SCAN+rVV10": 0.09}}, {"quantity": "largest rise", "definition": "Each method's own largest rise from one state to a later one, between the reactants and the products, among the states that it calculated. In r²SCAN+rVV10 it's from the path's start to the saddle.", "eV": {"r²SCAN+rVV10": 3.48, "CCSD(T) on a cluster": 3.72, "HSE06-D3(BJ)": 3.5, "rev-vdW-DF2": 3.42, "RPBE": 3.78, "ωB97M-V on a cluster": 3.66}, "agreement": "The slab's 3 methods with dispersion span 0.08 eV, or 2% of r²SCAN+rVV10's value.", "zero_point_term_to_add_eV": {"r²SCAN+rVV10": -0.06}}, {"quantity": "adsorption energy", "definition": "The energy of the path's start less that of the reactants apart. It's negative where the gas binds, before it reacts. Only places near the reacting sites were searched.", "eV": {"r²SCAN+rVV10": -0.13, "CCSD(T) on a cluster": -0.15, "HSE06-D3(BJ)": -0.16, "rev-vdW-DF2": -0.13, "RPBE": 0.07, "ωB97M-V on a cluster": -0.15}, "agreement": "The slab's 3 methods with dispersion agree on the sign, and span 0.03 eV, or 23% of r²SCAN+rVV10's value. RPBE, without dispersion, has the opposite sign to r²SCAN+rVV10.", "zero_point_term_to_add_eV": {"r²SCAN+rVV10": 0.01}}, {"quantity": "reaction energy", "definition": "The energy of the products apart less that of the reactants apart. It's negative where the step releases energy. The surface after was relaxed from this path's end, and may not be in its lowest form.", "eV": {"r²SCAN+rVV10": 0.3, "CCSD(T) on a cluster": 0.28, "HSE06-D3(BJ)": 0.3, "rev-vdW-DF2": 0.27, "RPBE": 0.63, "ωB97M-V on a cluster": 0.28}, "agreement": "The slab's 3 methods with dispersion agree on the sign, and span 0.03 eV, or 10% of r²SCAN+rVV10's value. RPBE, without dispersion, has the same sign as r²SCAN+rVV10.", "zero_point_term_to_add_eV": {"r²SCAN+rVV10": -0.17}}, {"quantity": "reaction energy before anything leaves", "definition": "The energy of the path's end less that of the reactants apart.", "eV": {"r²SCAN+rVV10": 0.26, "CCSD(T) on a cluster": 0.22, "HSE06-D3(BJ)": 0.24, "rev-vdW-DF2": 0.21, "RPBE": 0.65, "ωB97M-V on a cluster": 0.22}, "agreement": "The slab's 3 methods with dispersion agree on the sign, and span 0.05 eV, or 19% of r²SCAN+rVV10's value. RPBE, without dispersion, has the same sign as r²SCAN+rVV10.", "zero_point_term_to_add_eV": {"r²SCAN+rVV10": -0.14}}, {"quantity": "desorption energy of what leaves", "definition": "The energy of the products apart less that of the path's end. It includes the surface's relaxation afterwards, and no barrier to it was searched for.", "eV": {"r²SCAN+rVV10": 0.04, "CCSD(T) on a cluster": 0.06, "HSE06-D3(BJ)": 0.07, "rev-vdW-DF2": 0.06, "RPBE": -0.02, "ωB97M-V on a cluster": 0.06}, "agreement": "The slab's 3 methods with dispersion agree on the sign, and span 0.03 eV.", "zero_point_term_to_add_eV": {"r²SCAN+rVV10": -0.02}}], "rate_constants": {"about": "log₁₀ of rates in s⁻¹ over one saddle at one site, by harmonic transition-state theory. Each takes its method's energies, and r²SCAN+rVV10's quantum vibrations of the atoms that the zero-point terms cover, with those under 50 cm⁻¹ raised to that. The spread is that of the methods with dispersion. It isn't the whole error, since tunnelling, other paths, anharmonic motion and the other atoms' entropy are left out. None is given where a barrier is too low for the theory, or from a molecule that the method binds by under 3kT. They haven't been checked against measurements, and aren't rates of growth or etching.", "tables": [{"of": "From the gas over the saddle. It's for a free site and an ideal gas at 1 Torr, and holds while adsorbed molecules mostly desorb again. None is given where they would mostly fill the site.", "rates": [{"celsius": 1100, "log10_per_second": {"r²SCAN+rVV10": -8.3, "CCSD(T) on a cluster": -9.1, "HSE06-D3(BJ)": -8.2, "rev-vdW-DF2": -8.0, "RPBE": -9.8, "ωB97M-V on a cluster": -8.9}, "spread_in_decades": 1.1}, {"celsius": 1350, "log10_per_second": {"r²SCAN+rVV10": -6.3, "CCSD(T) on a cluster": -7.0, "HSE06-D3(BJ)": -6.3, "rev-vdW-DF2": -6.1, "RPBE": -7.6, "ωB97M-V on a cluster": -6.8}, "spread_in_decades": 0.9}, {"celsius": 1600, "log10_per_second": {"r²SCAN+rVV10": -4.8, "CCSD(T) on a cluster": -5.4, "HSE06-D3(BJ)": -4.8, "rev-vdW-DF2": -4.6, "RPBE": -5.9, "ωB97M-V on a cluster": -5.2}, "spread_in_decades": 0.8}]}]}, "notes": ["HSE06-D3(BJ)'s exact exchange is on VASP's coarser grid (PRECFOCK = Fast). "], "states": {"about": "All of these are r²SCAN+rVV10's, unless a key names another method. An atom's number is its place in the cell, and a bonded neighbour is any atom within about 1.3 times the sum of the covalent radii, which at a saddle can be a mere contact. Energies count from the surface before the step, with any arriving gas far away. An imaginary wavenumber is from DFT's curvature along a direction that the optimiser's model gave, so its size is roughly a lower limit. Stiff vibrations are the harmonic ones above 1300 cm⁻¹, of the atoms around the reacting bonds alone. A slab's gap and edges are those of the whole thin slab at its k-points, surface states and underside included, so they aren't the material's own. Those points omit Γ, so they can overstate even the slab's gap, and serve only to compare states. Where a molecule has no bound empty level, its LUMO is a state of its box. The dipole is the whole cell's, and is positive where its positive end is on top. Bader's charges are from VASP's smooth valence density, in basins that critic2 found, and in tests lay up to 0.23 e from those of our DFT code (about 6% of Si's, and 10% of H's). ", "in_order": [{"state": "the surface before the step", "is": "a minimum", "lengths_Å": {"Si9–H111": 1.49}, "stiff_vibrations_per_cm": [2159, 3016, 3034], "bonded_neighbours_Å": {"Si9": "H111 1.49, C8 1.87, C11 1.87, C23 1.88", "H111": "Si9 1.49"}, "bader_charges_e": {"Si9": 2.73, "H111": -0.66}, "gap_eV": {"r²SCAN+rVV10": 3.95, "HSE06-D3(BJ)": 4.53}, "band_edges_from_the_vacuum_eV": {"r²SCAN+rVV10": {"highest_filled": -5.6, "lowest_empty": -1.64}, "HSE06-D3(BJ)": {"highest_filled": -5.99, "lowest_empty": -1.46}}, "dipole_e_Å": 0.0}, {"state": "the arriving gas", "is": "a molecule of CH₄", "lengths_Å": {"C113–H114": 1.09}, "bonded_neighbours_Å": {"C113": "H115 1.09, H116 1.09, H117 1.09, H114 1.09", "H114": "C113 1.09"}, "bader_charges_e": {"C113": -0.06, "H114": 0.01}, "homo_lumo_gap_eV": {"r²SCAN+rVV10": 9.68, "HSE06-D3(BJ)": 10.15}}, {"state": "the path's start", "is": "a minimum", "energy_eV": -0.13, "lengths_Å": {"C113–Si9": 4.53, "H114–H111": 2.94, "C113–H114": 1.09, "Si9–H111": 1.49}, "bonded_neighbours_Å": {"Si9": "H111 1.49, C8 1.87, C11 1.87, C23 1.88", "H111": "Si9 1.49", "C113": "H117 1.09, H114 1.09, H116 1.09, H115 1.09", "H114": "C113 1.09"}, "bader_charges_e": {"Si9": 2.73, "H111": -0.66, "C113": 0.05, "H114": 0.03, "sum over the atoms from the gas": 0.0}, "gap_eV": {"r²SCAN+rVV10": 3.95, "HSE06-D3(BJ)": 4.53}, "dipole_e_Å": 0.02}, {"state": "the saddle", "is": "a saddle", "energy_eV": 3.36, "lengths_Å": {"C113–Si9": 2.26, "H114–H111": 0.98, "C113–H114": 1.47, "Si9–H111": 1.7}, "angles_deg": {"H114–C113–Si9": 46, "H111–Si9–C113": 74, "C113–H114–H111": 168, "Si9–H111–H114": 70}, "imaginary_wavenumber_per_cm": 1348, "bonded_neighbours_Å": {"Si9": "H114 1.64, H111 1.70, C11 1.85, C8 1.88, C23 1.93, C113 2.26", "H111": "H114 0.98, Si9 1.70", "C113": "H115 1.09, H116 1.09, H117 1.10, Si9 2.26", "H114": "H111 0.98, Si9 1.64"}, "bader_charges_e": {"Si9": 2.78, "H111": -0.43, "C113": -0.42, "H114": 0.09}, "gap_eV": {"r²SCAN+rVV10": 3.65, "HSE06-D3(BJ)": 4.27}, "dipole_e_Å": 0.07}, {"state": "the path's end", "is": "a minimum", "energy_eV": 0.26, "lengths_Å": {"C113–Si9": 1.88, "H114–H111": 0.74, "C113–H114": 3.86, "Si9–H111": 5.16}, "stiff_vibrations_per_cm": [1436, 1447, 3006, 3011, 3026, 3089, 3133, 4358], "bonded_neighbours_Å": {"Si9": "C8 1.87, C11 1.87, C113 1.88, C23 1.90", "H111": "H114 0.74", "C113": "H115 1.09, H117 1.09, H116 1.10, Si9 1.88", "H114": "H111 0.74"}, "bader_charges_e": {"Si9": 2.77, "H111": 0.04, "C113": -0.63, "H114": -0.04}, "gap_eV": {"r²SCAN+rVV10": 3.95, "HSE06-D3(BJ)": 4.54}, "dipole_e_Å": 0.07}, {"state": "the surface after the step", "is": "a minimum", "lengths_Å": {"C113–Si9": 1.88}, "stiff_vibrations_per_cm": [1436, 1447, 3008, 3012, 3025, 3089, 3134], "bonded_neighbours_Å": {"Si9": "C8 1.87, C11 1.87, C113 1.88, C23 1.90", "C113": "H115 1.09, H117 1.09, H116 1.10, Si9 1.88"}, "bader_charges_e": {"Si9": 2.77, "C113": -0.64}, "gap_eV": {"r²SCAN+rVV10": 3.95, "HSE06-D3(BJ)": 4.53}, "band_edges_from_the_vacuum_eV": {"r²SCAN+rVV10": {"highest_filled": -5.49, "lowest_empty": -1.54}, "HSE06-D3(BJ)": {"highest_filled": -5.89, "lowest_empty": -1.36}}, "dipole_e_Å": 0.06}, {"state": "the leaving gas", "is": "a molecule of H₂", "lengths_Å": {"H114–H111": 0.74}, "stiff_vibrations_per_cm": [4378], "bonded_neighbours_Å": {"H111": "H114 0.74", "H114": "H111 0.74"}, "bader_charges_e": {"H111": -0.03, "H114": 0.03}, "homo_lumo_gap_eV": {"r²SCAN+rVV10": 10.87, "HSE06-D3(BJ)": 11.47}}]}, "structures": {"about": "Positions in Å of the reacting groups and the atoms that hold them, with the vacuum along +z. The slab is periodic in its plane, so two bonded atoms may be printed a cell apart. The minima and saddles are r²SCAN+rVV10's.", "the path's start": "C8 6.19 4.39 13.31; Si9 4.44 5.05 13.34; C11 4.46 6.92 13.32; C23 3.55 4.41 11.81; H111 3.76 4.59 14.58; C113 6.81 3.74 16.97; H114 5.81 3.83 16.54; H115 7.29 2.85 16.57; H116 7.41 4.62 16.72; H117 6.74 3.65 18.05", "the saddle": "C8 6.19 4.39 13.29; Si9 4.45 5.11 13.44; C11 4.48 6.96 13.33; C23 3.57 4.41 11.87; H111 2.89 5.20 14.08; C113 4.69 4.84 15.67; H114 3.53 4.99 14.78; H115 5.03 3.82 15.85; H116 5.52 5.54 15.80; H117 3.94 5.09 16.43", "the path's end": "C8 6.20 4.39 13.30; Si9 4.46 5.06 13.39; C11 4.46 6.94 13.30; C23 3.55 4.41 11.85; H111 0.40 5.61 16.52; C113 3.83 4.69 15.13; H114 0.41 4.97 16.90; H115 3.74 3.64 15.39; H116 4.61 5.11 15.78; H117 2.90 5.21 15.37"}, "run_times": ["relaxations with the learned potential PET-MAD and D3(BJ) (112 atoms): 33 s on 8 vCPUs (AMD EPYC).", "search for the step's paths with the learned potential PET-MAD and D3(BJ) (117 atoms): 1,703 s on 16 vCPUs (AMD EPYC).", "single points of a molecule or a capped cluster in HSE06-D3(BJ), ωB97M-V, r²SCAN+rVV10, in a triple-zeta basis, in PySCF, 7 runs (2 to 19 atoms): 11 to 189 s each on 8 vCPUs (AMD EPYC).", "CCSD(T) of a molecule or a capped cluster in a triple-zeta basis, with MP2 in a quadruple-zeta one, in PySCF, 7 runs (2 to 19 atoms): 5 to 237 s each on 8 vCPUs (AMD EPYC)."]}